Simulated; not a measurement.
{"formula": "Ca3AgAl8", "space_group": "R3m", "property": "optical response and colour of a metal", "method": {"name": "r²SCAN", "program": "dft", "known_error": "In our tests on 21 metals, its reflectance near 633 nm missed the measured one by 4 percentage points in the median, but by 19 to 28 in copper, TiN and AuAl₂, and in an earlier test by 38 in VN."}, "notes": ["The spectrum is that of independent particles, without local fields or spin–orbit coupling. The free electrons' damping isn't calculated, but taken as 0.1 eV. The transitions between bands are smeared by 0.1 eV, and their lifetimes, which would smooth peaks and dips, are left out.", "A reflectance is a flat surface's at normal incidence, and the colour is that of its mirror reflection in daylight. They and ε are means over polarisations. The film is free-standing and has that mean ε, and the sunlight is AM1.5G. The sphere is far smaller than the wavelength, and a value for a range is a mean over photon energy.", "The lowest plasmon is taken as the first energy at which ε₁ rises through zero with an ε₂ under 2, or under 5 if that zero is sharp. The strongest peak of energy loss can lie far higher. Over 8 eV ε₁ often grazes zero, so the plasmon can be many eV wide, and another zero could have counted. Its energy hasn't been tested against measurement."], "structure": {"cell": {"a": 5.599, "c": 27.18}, "sites": [["Ca", "3a", 0, 0, 0], ["Ca", "3a", 0, 0, 0.1273], ["Ca", "3a", 0, 0, 0.5069], ["Ag", "3a", 0, 0, 0.6465], ["Al", "3a", 0, 0, 0.3148], ["Al", "3a", 0, 0, 0.8139], ["Al", "9b", 0.1644, 0.8356, 0.3979], ["Al", "9b", 0.1673, 0.8327, 0.8982]], "relaxed_in": "r²SCAN", "starting_structure": "a calculated one from the Alexandria database"}, "values": {"unscreened_plasma_energy_of_free_electrons_eV": 5.15, "least_unscreened_plasma_energy_over_polarisations_eV": 4.57, "polarisation_of_plasmon_and_onset": "across c", "lowest_plasmon_eV": 13.39, "interband_onset_eV": null, "reflectance_percent": {"450 nm": 64, "550 nm": 61, "633 nm": 65, "650 nm": 66}, "permittivity_at_633_nm": {"ε1": -10, "ε2": 19}, "interband_ε2": {"0.5 eV": 92, "0.75 eV": 45, "1 eV": 37, "1.25 eV": 30, "1.5 eV": 26, "2 eV": 19, "3 eV": 12, "5 eV": 4.5}, "plasmonic_quality_−ε1/ε2_at_633_nm": 0.53, "colour_CIELAB": {"L*": 83, "a*": 1, "b*": -1, "C*": 1}, "sunlight_absorbed_by_an_opaque_piece_percent": 30, "daylight_through_a_10_nm_film_percent": 21, "width_of_hyperbolic_range_eV": 0.0, "absorption_of_a_small_sphere_in_water_um2_per_um3": {"400 to 700 nm": 15, "700 to 1350 nm": 4.2}, "mean_interband_ε2_from_800_to_2500_nm": 40}, "ground_state": {"method": "r²SCAN", "program": "dft", "energy_above_hull_meV_per_atom": 108, "magnetic_order": "none"}, "notes_on_the_results": {"notes": ["The free electrons' plasma energy is 5.15 eV (5.4 across c and 4.6 along c). The plasmon is given for light polarised across c, where the crystal conducts best. With the transitions between bands, the lowest plasmon lies at 13.39 eV, where that polarisation's ε₁ rises through zero and ε₂, with the free electrons' part, is 0.18.", "For light polarised across c, the ε₂ of the transitions between bands is already over 1 at 0.3 eV, the lowest energy that is looked at, so no onset is given. A clear window, in which it stays under 1 just above the plasmon, is looked for only where the plasmon lies under 5 eV.", "The absorption of a small sphere of it in water has no strong, clear peak between 0.5 and 5 eV, but rises to 103 μm² per μm³ by 5 eV. The sphere's plasmon needs ε₁ near −3.5 and a small ε₂."]}, "run_times": {"this_property": ["r²SCAN single point with independent-particle optics (12 atoms, 256 k-points, 124 bands, k·p interpolation between the k-points): 2.3 min on 4 vCPUs (Intel Xeon)."]}}